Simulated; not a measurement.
{"formula": "C13H16AuCl3N2", "space_group": "P-1", "property": "relaxed structure and formation energy", "method": {"name": "r²SCAN+rVV10", "program": "dft", "known_error": "On molecular and organic crystals with hydrogen in our tests, none with a Hubbard U, it put 14 formation energies 0.1 eV per atom below their measured enthalpies, and made volumes 5% too small, on average. Its competing phases and elements may have used any of our builds. Put on one zero, their energies agreed within 0.13 meV per atom in nine of ten, but about one magnetic run in fifty ended in another state."}, "notes": ["The values with spin–orbit coupling rest on a further run, with no atom moved. All the others leave it out.", "The hull is built from a list of measured and predicted phases of these elements, in the same method. Most of those were relaxed by a learned potential and then loosely by DFT, which in a few left the potential's cell as it was.", "In our tests the cohesive energies of 22 transition metals missed by 0.4 eV per atom on average, and a compound carries its elements' errors in proportion.", "The formation energy leaves out zero-point energy, which matters with so much hydrogen.", "The cohesive energy is relative to free atoms, and not to free molecules.", "An organic compound can lie far above the hull and still keep, since its bonds change only over high barriers.", "The groups are judged by their atoms' distances, and leave out bonds to metals.", "A label such as N1 counts that element's sites, in the structure's order.", "The formation energy is relative to N₂ molecules, H₂ molecules, fcc Au, graphite and Cl₂ molecules.", "Our list of phases has no other structure of this formula, so none was compared.", "In a crystal of molecules, the gap in r²SCAN+rVV10 was typically 35 to 45% narrower than by G₀W₀ in our tests.", "With spin–orbit coupling a gap in r²SCAN+rVV10 is usually too narrow, so it needn't be nearer the real one than the gap without."], "structure": {"cell": {"a": 7.955, "b": 9.333, "c": 10.546, "alpha": 105.17, "beta": 100.66, "gamma": 93.21}, "sites": [["N", "2i", 0.0369, 0.1405, 0.2545], ["N", "2i", 0.1677, 0.7679, 0.6533], ["H", "2i", 0.1246, 0.3342, 0.1995], ["H", "2i", 0.1352, 0.5467, 0.6787], ["H", "2i", 0.1267, 0.1044, 0.0203], ["H", "2i", 0.147, 0.6737, 0.3852], ["H", "2i", 0.2036, 0.5688, 0.9451], ["H", "2i", 0.215, 0.5283, 0.4558], ["H", "2i", 0.2193, 0.9735, 0.3853], ["H", "2i", 0.3024, 0.4137, 0.8561], ["H", "2i", 0.3354, 0.9393, 0.9331], ["H", "2i", 0.3474, 0.8604, 0.5735], ["H", "2i", 0.3618, 0.6269, 0.3938], ["H", "2i", 0.4338, 0.8097, 0.299], ["H", "2i", 0.4316, 0.5907, 0.6778], ["H", "2i", 0.4267, 0.3013, 0.3808], ["H", "2i", 0.49, 0.791, 0.0727], ["H", "2i", 0.5008, 0.781, 0.7682], ["Au", "2i", 0.1525, 0.0799, 0.6393], ["C", "2i", 0.0335, 0.2849, 0.2441], ["C", "2i", 0.0879, 0.8929, 0.6815], ["C", "2i", 0.0944, 0.6574, 0.697], ["C", "2i", 0.1582, 0.0449, 0.2063], ["C", "2i", 0.1927, 0.0385, 0.0804], ["C", "2i", 0.2303, 0.4538, 0.934], ["C", "2i", 0.2442, 0.963, 0.2857], ["C", "2i", 0.2545, 0.638, 0.4457], ["C", "2i", 0.3127, 0.7493, 0.5833], ["C", "2i", 0.3104, 0.9453, 0.0319], ["C", "2i", 0.3637, 0.8719, 0.2371], ["C", "2i", 0.3963, 0.862, 0.11], ["C", "2i", 0.4637, 0.7023, 0.6684], ["Cl", "2i", 0.0317, 0.3388, 0.8889], ["Cl", "2i", 0.2517, 0.294, 0.5919], ["Cl", "2i", 0.3542, 0.4446, 0.09]], "relaxed_in": "r²SCAN+rVV10", "before_relaxation": {"source": "a measured one from the Crystallography Open Database", "space_group": "P-1", "cell": {"a": 8.02, "b": 9.454, "c": 10.633, "alpha": 105.11, "beta": 100.17, "gamma": 92.56}, "sites": [["N", "2i", 0.0369, 0.1391, 0.2568], ["N", "2i", 0.1668, 0.7689, 0.6522], ["H", "2i", 0.1096, 0.3309, 0.2074], ["H", "2i", 0.1232, 0.5603, 0.6813], ["H", "2i", 0.1344, 0.0909, 0.0314], ["H", "2i", 0.1661, 0.6753, 0.3925], ["H", "2i", 0.201, 0.556, 0.9425], ["H", "2i", 0.2146, 0.544, 0.4574], ["H", "2i", 0.2224, 0.972, 0.3744], ["H", "2i", 0.2925, 0.4231, 0.8639], ["H", "2i", 0.3359, 0.9399, 0.9507], ["H", "2i", 0.3467, 0.8452, 0.5679], ["H", "2i", 0.3542, 0.6238, 0.4019], ["H", "2i", 0.4266, 0.8192, 0.2927], ["H", "2i", 0.4309, 0.6077, 0.6811], ["H", "2i", 0.4407, 0.3048, 0.3779], ["H", "2i", 0.4746, 0.7972, 0.0792], ["H", "2i", 0.4934, 0.7773, 0.7533], ["Au", "2i", 0.1525, 0.0801, 0.6428], ["C", "2i", 0.0358, 0.283, 0.2475], ["C", "2i", 0.0872, 0.8929, 0.6819], ["C", "2i", 0.0919, 0.6579, 0.6928], ["C", "2i", 0.1593, 0.0425, 0.2076], ["C", "2i", 0.193, 0.0346, 0.0841], ["C", "2i", 0.2266, 0.453, 0.9354], ["C", "2i", 0.2449, 0.9642, 0.2882], ["C", "2i", 0.2567, 0.6381, 0.4464], ["C", "2i", 0.3113, 0.7486, 0.5818], ["C", "2i", 0.3118, 0.9449, 0.036], ["C", "2i", 0.3655, 0.8733, 0.2391], ["C", "2i", 0.3959, 0.8619, 0.1132], ["C", "2i", 0.4623, 0.7031, 0.6673], ["Cl", "2i", 0.0349, 0.3384, 0.8941], ["Cl", "2i", 0.2466, 0.293, 0.5997], ["Cl", "2i", 0.3507, 0.443, 0.0881]]}}, "values": {"formation_energy_eV_per_atom": -0.123, "energy_above_hull_meV_per_atom": 220, "cohesive_energy_eV_per_atom": 4.55, "band_gap_eV": 3.85, "gap_is_direct": false, "least_direct_gap_eV": 3.86, "density_g_per_cm3": 2.27, "volume_Å3_per_atom": 10.54, "magnetic_order": "none", "formation_energy_with_spin_orbit_eV_per_atom": -0.122, "band_gap_with_spin_orbit_eV": 3.64, "least_direct_gap_with_spin_orbit_eV": 3.66, "covalent_groups_of_non_metals_per_formula_unit": {"C12H14N2": 1, "CH2Cl2": 1}, "dimensions_of_bonding": 0, "is_polar": false, "nearest_neighbours_Å": {"H–C": 1.08, "C–C": 1.35, "N–C": 1.35, "C–Cl": 1.77, "Au–C": 1.97, "Au–Cl": 2.31}, "neighbours": {"N1 and N2": "3 C at 1.35 to 1.48 Å", "H1, H2, H3, H4, H5, H6, H7, H8, H9, H10, H11, H12, H13, H14, H15 and H16": "1 C at 1.08 to 1.09 Å", "Au": "1 C at 1.97 Å and 1 Cl at 2.31 Å (C–Au–Cl 175°) [1 more Cl at 3.40 Å]", "C1 and C3": "1 H at 1.08 Å, 1 C at 1.35 Å and 1 N at 1.38 Å (C–C–N 107°)", "C2": "2 N at 1.35 and 1.36 Å (105° apart) and 1 Au at 1.97 Å", "C4": "2 C at 1.39 Å and 1 N at 1.42 Å", "C5, C7, C10, C11 and C12": "1 H at 1.08 to 1.09 Å and 2 C at 1.39 Å (C–C–C 119 to 120°)", "C6": "2 H at 1.09 Å (113° apart) and 2 Cl at 1.77 and 1.78 Å (Cl–C–Cl 112°)", "C8 and C13": "3 H at 1.09 Å and 1 C at 1.52 Å", "C9": "1 H at 1.09 Å, 1 N at 1.48 Å and 2 C at 1.52 Å", "Cl1 and Cl3": "1 C at 1.77 to 1.78 Å", "Cl2": "1 Au at 2.31 Å"}, "shortest_distances_of_other_pairs_Å": {"Au–Au": 3.38}, "lowest_mixture_of_other_formulas": [{"formula": "C", "share_of_atoms": 0.321}, {"formula": "NH4Cl", "space_group": "P-43m", "share_of_atoms": 0.286, "formation_energy_eV_per_atom": -0.706, "structure_is_from": "the Materials Project"}, {"formula": "CH4", "space_group": "I-43m", "share_of_atoms": 0.25, "formation_energy_eV_per_atom": -0.258, "structure_is_from": "the Materials Project"}, {"formula": "NH4(HCl)3Cl", "space_group": "R3c", "share_of_atoms": 0.114, "formation_energy_eV_per_atom": -0.674, "structure_is_by_analogy": true}, {"formula": "Au", "share_of_atoms": 0.029}], "energy_above_that_mixture_meV_per_atom": 220}, "measured": ["Measured at 103 K: a = 8.020 Å, b = 9.454 Å, c = 10.633 Å, α = 105.11°, β = 100.17° and γ = 92.56° (Xu et al., Organometallics, 2013; COD 4079851). The relaxed volume is 3.2% smaller. In the measured cell, the relaxed fractional coordinates put every atom but H within 0.11 Å of its measured place, and every H within 0.20 Å. A measured place of H is often rough, above all where it was found with X-rays, which hardly see H and put it too near the atom that it is bonded to."], "notes_on_the_results": {"notes": ["DFT reaches this structure both by itself and after a learned potential has taken the relaxation's first steps. No distortion of lower symmetry was looked for, except any that an order of spins or orbitals brings, so the crystal may be unstable against one.", "The strongest bonds, judged by their lengths, form separate AuC₁₂N₂H₁₄Cl and CH₂Cl₂ groups, and the shortest contact between those is H–H at 2.29 Å. That joins two of one kind of part, and not parts of different kinds. Between atoms other than H it is C–C at 3.16 Å.", "No moments survive from a start with parallel spins.", "The band gap is indirect, from the zone-boundary point k = (0.5, 0, 0) to the zone-boundary point k = (0, 0.5, −0.5). The least direct gap lies at the zone-boundary point k = (0, 0.5, −0.5). Here k is in the reciprocal axes of the conventional cell."]}, "run_times": {"relaxation_and_ground_state": ["The learned potential PET-MAD, first guess at the structure, which DFT may not use (70 atoms): 52 s on 4 vCPUs (AMD EPYC).", "r²SCAN+rVV10 single point, 3 runs (70 atoms): from 10 s (12 k-points) to 28 s (18 k-points, spin-polarised) on 16 vCPUs (Intel Xeon), summing to 56 s.", "r²SCAN+rVV10 relaxation, 4 runs (70 atoms): from 19 s (18 k-points, 2 steps) to 55 s (60 k-points, 2 steps) on 16 vCPUs (Intel Xeon), summing to 2.4 min.", "r²SCAN+rVV10 single point with band energies, 2 runs (70 atoms, 18 k-points): 33 s (bands at 74 k-points) and 53 s (bands at 81 k-points) on 16 vCPUs (Intel Xeon).", "r²SCAN+rVV10+SOC single point with band energies, 2 runs (70 atoms, 12 k-points): 48 s (bands at 13 k-points) and 59 s (with a search for the band edges over many further k-points) on 16 vCPUs (Intel Xeon).", "Together these used 1.8 vCPU-hours."]}}